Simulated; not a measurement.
{"material": "amorphous Ti₀.₆Al₀.₄O₁.₈ on monolayer MoS₂", "family": "amorphous insulators on monolayer channels", "design": {"channel": "MoS2", "host": "Ti", "guest": "Al", "share": 0.4, "nitrogen": 0}, "what": "one periodic stack of amorphous Ti₀.₆Al₀.₄O₁.₈ and monolayer MoS₂, with two interfaces", "formula": "Al18Mo12Ti27H8O85S24", "method": "A stack is periodic, with one perfect trigonal prismatic sheet of 12 formula units between the two faces of a film of the insulator. The film was melted and quenched alone by the learned potential PET-MAD, with every mass set to 25 u, and four hydrogens on each face, which extra anions balance (two H₂O in an oxide). Restraints kept it within 21 Å, the anions apart, and each hydrogen on an anion near its face. That potential, with D3's dispersion, laid the sheet on the film and set the stack's height. Then r²SCAN+rVV10 relaxed its atoms for up to about eight steps at Γ, and r²SCAN at one other k-point lined up the sheet and the film's middle by the potentials at their atoms. The insulator's edges are medians over 6 cells of the glass alone, which PET-MAD quenched and r²SCAN relaxed. They are from PBE0 with 1/ε∞ of exact exchange, in one snapshot of PET-MAD's zero-point and 300 K vibrations. The sheet is cut from the 2H crystal, as r²SCAN+rVV10 relaxes that. Its edges are the free sheet's in HSE06, each moved as spin–orbit coupling moves r²SCAN's. The code is our DFT code, but for the crystal, the spin–orbit shifts and the glass's ε∞, which are VASP's.", "check_against_measurements": {"summary": "This method failed its check, against 20 barriers for holes by photoemission on MoS₂ and WS₂ of one or more layers. A change of insulator was 1.31 eV off (root mean square), where 0.5 was allowed and predicting no change gives 1.28. The values were 1.0 eV off, and the worst, one each of TiO₂ and ZnO, 2.5 eV. Three changes of channel on silica were 0.95 eV off, against 0.57. Six conduction edges by internal photoemission were from 0.4 eV too low to 1.4 eV too high. These figures are from before hydrogen was tethered to the anions in the melt. The channel's gap, which the barrier for electrons subtracts, is unchecked, as are the density, the permittivity and the bonds.", "properties": {}}, "caveats": ["The barriers rest on the dipoles of the film's faces, which the potential and the assumed amount of hydrogen set, and the standard errors leave that out. The potential feels no long-range field, and nothing keeps a film unpolarised. So a stack's barriers are for the film's middle, between faces whose own can differ by 2 eV. An insulator that is grown on a sheet may meet it quite differently, and its screening of the sheet's gap isn't included.", "A stack has a gap if r²SCAN gives it over 0.3 eV at its one k-point. The others are averaged in, and the mean is unsound if they are the majority.", "By our own rule, a cell is partly crystallised if its cations' strongest Bragg peak is over half a perfect crystal's. Glassy ones have 0.15 to 0.4 of it, and some lie between.", "The hybrid's gaps of these glasses can miss those of real films by about 2 eV either way. Silica's is 9.9 eV against a measured 8.9 (Afanas'ev and Stesmans, 2000).", "The quick quench leaves defects in some films, such as molecules of water, or silicon with under four anions."], "against_photoemission": "This very pair wasn't compared. In the check's TiO₂ on monolayer MoS₂, the barrier for holes is within 0.1 eV of one group's measured value. In the check's TiO₂ on multilayer MoS₂, the barrier for holes is 2.49 eV above one group's measured value. Those two groups' measurements conflict by about 2.5 eV, once the calculated change with thickness is allowed for. This design may miss by another amount.", "this_stack": {"electron_barrier_ev": 0.991, "hole_barrier_ev": 2.265, "r2scan_gap_at_one_k_point_ev": 1.923}, "mean_of_all_stacks": {"electron_barrier_ev": 0.74, "hole_barrier_ev": 2.517, "percent_with_a_gap": 100.0}, "partly_crystallised": false, "strongest_bragg_peak_of_the_cations": 0.182, "closest_pair_across_without_hydrogen": {"atoms": "S–O", "angstrom": 2.95}, "hydrogens_on_no_anion": 0, "quench_ps": 15.0, "structure_from_learned_potential": {"lattice_angstrom": [[11.0, 0.0, 0.0], [-5.5, 9.526, 0.0], [0.0, 0.0, 25.487]], "sites_fractional": [["Mo", 0.1403, 0.653, 0.0552], ["S", 0.8088, 0.3205, 0.9951], ["S", 0.809, 0.3225, 0.117], ["Mo", 0.3083, 0.9878, 0.056], ["S", 0.9741, 0.6543, 0.9941], ["S", 0.9738, 0.6542, 0.1155], ["Mo", 0.1424, 0.1546, 0.0565], ["S", 0.8075, 0.821, 0.995], ["S", 0.8083, 0.8203, 0.1169], ["Mo", 0.3083, 0.4869, 0.0564], ["S", 0.9759, 0.1545, 0.9956], ["S", 0.9759, 0.1552, 0.1173], ["Mo", 0.4742, 0.82, 0.0559], ["S", 0.142, 0.4862, 0.9949], ["S", 0.1418, 0.4886, 0.1171], ["Mo", 0.4752, 0.3209, 0.0563], ["S", 0.142, 0.9887, 0.9951], ["S", 0.141, 0.9866, 0.117], ["Mo", 0.6414, 0.6538, 0.0561], ["S", 0.3086, 0.3207, 0.9955], ["S", 0.3091, 0.3211, 0.1176], ["Mo", 0.8088, 0.9875, 0.0564], ["S", 0.4745, 0.6533, 0.9953], ["S", 0.4748, 0.6542, 0.1172], ["Mo", 0.6422, 0.1555, 0.0564], ["S", 0.3072, 0.8213, 0.995], ["S", 0.3062, 0.8188, 0.1157], ["Mo", 0.8076, 0.4872, 0.0554], ["S", 0.476, 0.155, 0.9953], ["S", 0.4751, 0.1545, 0.1174], ["Mo", 0.9743, 0.8209, 0.0555], ["S", 0.6408, 0.4873, 0.9949], ["S", 0.6421, 0.4879, 0.1169], ["Mo", 0.9753, 0.3212, 0.0563], ["S", 0.6427, 0.989, 0.9959], ["S", 0.6405, 0.9875, 0.1171], ["O", 0.8178, 0.2262, 0.571], ["O", 0.1303, 0.008, 0.3797], ["O", 0.9382, 0.5317, 0.3263], ["Ti", 0.3835, 0.958, 0.5142], ["O", 0.5145, 0.1352, 0.6452], ["Al", 0.8566, 0.3505, 0.348], ["Ti", 0.2986, 0.0796, 0.3353], ["O", 0.3835, 0.067, 0.7371], ["Ti", 0.282, 0.7322, 0.4028], ["Ti", 0.1892, 0.5457, 0.6449], ["Al", 0.0104, 0.6186, 0.4671], ["O", 0.2664, 0.2018, 0.3001], ["O", 0.5984, 0.5914, 0.5398], ["O", 0.2292, 0.6097, 0.7274], ["O", 0.5597, 0.3705, 0.4706], ["O", 0.5012, 0.3335, 0.802], ["O", 0.1278, 0.6645, 0.6407], ["O", 0.7174, 0.66, 0.7961], ["Al", 0.1013, 0.0351, 0.6192], ["Ti", 0.4055, 0.9087, 0.2906], ["O", 0.7137, 0.9702, 0.4945], ["Ti", 0.6788, 0.7996, 0.5314], ["O", 0.4121, 0.1385, 0.5406], ["O", 0.391, 0.6393, 0.6489], ["Al", 0.7078, 0.3662, 0.4446], ["O", 0.5791, 0.9267, 0.2855], ["Ti", 0.0959, 0.6133, 0.7703], ["O", 0.3721, 0.3719, 0.5846], ["O", 0.8067, 0.0093, 0.2329], ["O", 0.9076, 0.7991, 0.4052], ["O", 0.9697, 0.3621, 0.3997], ["O", 0.4127, 0.1647, 0.3991], ["O", 0.0939, 0.8894, 0.5851], ["O", 0.2032, 0.7309, 0.8238], ["O", 0.3113, 0.8051, 0.5603], ["O", 0.1055, 0.1575, 0.5704], ["O", 0.4724, 0.7158, 0.5559], ["O", 0.4802, 0.8216, 0.7792], ["O", 0.2447, 0.5525, 0.3831], ["O", 0.1492, 0.3878, 0.293], ["O", 0.497, 0.7545, 0.3827], ["Ti", 0.1351, 0.2398, 0.3267], ["Al", 0.4405, 0.2242, 0.6031], ["O", 0.0251, 0.6959, 0.7345], ["O", 0.9175, 0.1888, 0.7501], ["Ti", 0.9357, 0.9014, 0.3444], ["O", 0.814, 0.212, 0.305], ["Ti", 0.5017, 0.5251, 0.4687], ["O", 0.5563, 0.0159, 0.5636], ["O", 0.4467, 0.8213, 0.8949], ["O", 0.1889, 0.1854, 0.7344], ["O", 0.0239, 0.7764, 0.4894], ["Ti", 0.4822, 0.8535, 0.6054], ["O", 0.96, 0.078, 0.3207], ["O", 0.7183, 0.8663, 0.7215], ["Ti", 0.1993, 0.3193, 0.5402], ["Al", 0.0962, 0.882, 0.4309], ["O", 0.2843, 0.1491, 0.6406], ["Ti", 0.7202, 0.5044, 0.6517], ["Ti", 0.3856, 0.1941, 0.4692], ["O", 0.8867, 0.6613, 0.6315], ["O", 0.204, 0.5037, 0.5734], ["O", 0.4372, 0.0402, 0.8384], ["O", 0.7451, 0.8418, 0.337], ["Ti", 0.5764, 0.8854, 0.4329], ["O", 0.2518, 0.7054, 0.3103], ["O", 0.0874, 0.6872, 0.2276], ["Al", 0.9259, 0.3726, 0.5282], ["Al", 0.6902, 0.1137, 0.5129], ["O", 0.0487, 0.327, 0.5013], ["O", 0.5442, 0.0625, 0.4647], ["Ti", 0.6569, 0.7906, 0.7852], ["Ti", 0.5707, 0.6501, 0.3477], ["O", 0.9567, 0.7681, 0.3095], ["O", 0.104, 0.9301, 0.6807], ["Ti", 0.4771, 0.5583, 0.597], ["O", 0.6695, 0.878, 0.6084], ["O", 0.5446, 0.6693, 0.8584], ["O", 0.3666, 0.8873, 0.2214], ["O", 0.46, 0.8749, 0.6799], ["Ti", 0.751, 0.0294, 0.3155], ["O", 0.4432, 0.5904, 0.2982], ["Ti", 0.1266, 0.4041, 0.4307], ["Al", 0.5442, 0.1067, 0.3825], ["O", 0.6321, 0.3569, 0.6029], ["Al", 0.2501, 0.0806, 0.7056], ["Al", 0.0915, 0.7178, 0.2948], ["O", 0.6914, 0.2892, 0.3826], ["O", 0.3981, 0.9136, 0.3809], ["O", 0.2209, 0.9113, 0.3005], ["O", 0.4906, 0.6048, 0.7469], ["O", 0.6928, 0.5711, 0.3424], ["O", 0.6729, 0.0343, 0.3837], ["O", 0.7762, 0.288, 0.486], ["O", 0.262, 0.9792, 0.4695], ["Al", 0.4173, 0.7081, 0.719], ["O", 0.9589, 0.0553, 0.657], ["Al", 0.7705, 0.9685, 0.6648], ["O", 0.7158, 0.1002, 0.6739], ["Ti", 0.9544, 0.7397, 0.5575], ["O", 0.1115, 0.7362, 0.4029], ["O", 0.2762, 0.2608, 0.4847], ["Ti", 0.0532, 0.2057, 0.7054], ["Al", 0.0468, 0.7531, 0.6693], ["Al", 0.5262, 0.0515, 0.7031], ["O", 0.3933, 0.7984, 0.4697], ["O", 0.9478, 0.5427, 0.5332], ["O", 0.8438, 0.816, 0.5471], ["O", 0.1671, 0.2855, 0.395], ["Al", 0.2731, 0.5554, 0.3136], ["O", 0.7574, 0.9408, 0.8282], ["O", 0.6376, 0.1768, 0.7571], ["Ti", 0.8591, 0.6233, 0.3652], ["O", 0.485, 0.5128, 0.4007], ["O", 0.8489, 0.5343, 0.432], ["O", 0.4772, 0.0979, 0.3139], ["O", 0.1577, 0.5939, 0.4693], ["O", 0.3326, 0.51, 0.4887], ["Al", 0.4898, 0.173, 0.7918], ["Ti", 0.7098, 0.2302, 0.6252], ["O", 0.9325, 0.4328, 0.7774], ["O", 0.0935, 0.3639, 0.6702], ["O", 0.8213, 0.3722, 0.6699], ["Ti", 0.3883, 0.86, 0.8325], ["Ti", 0.5772, 0.5033, 0.768], ["O", 0.6147, 0.7314, 0.4626], ["Al", 0.2984, 0.6445, 0.5198], ["Ti", 0.8263, 0.2878, 0.7369], ["O", 0.6704, 0.4601, 0.7185], ["O", 0.6031, 0.5748, 0.6438], ["H", 0.0034, 0.6672, 0.2092], ["H", 0.7234, 0.9836, 0.2122], ["H", 0.2652, 0.831, 0.2142], ["H", 0.8806, 0.095, 0.2176], ["H", 0.5217, 0.9005, 0.913], ["H", 0.8181, 0.0318, 0.8129], ["H", 0.5058, 0.7172, 0.8797], ["H", 0.6141, 0.6635, 0.8795]]}, "structure_after_r2scan": {"lattice_angstrom": [[11.0, 0.0, 0.0], [-5.5, 9.526, 0.0], [0.0, 0.0, 25.487]], "sites_fractional": [["Mo", 0.0906, 0.6261, 0.0569], ["S", 0.7572, 0.2932, 0.9966], ["S", 0.7584, 0.2944, 0.1193], ["Mo", 0.2579, 0.96, 0.0575], ["S", 0.9234, 0.6264, 0.996], ["S", 0.9243, 0.6267, 0.1182], ["Mo", 0.0919, 0.1269, 0.0577], ["S", 0.7572, 0.7932, 0.9964], ["S", 0.7583, 0.7932, 0.1191], ["Mo", 0.2576, 0.46, 0.0578], ["S", 0.925, 0.1269, 0.9966], ["S", 0.9258, 0.128, 0.1187], ["Mo", 0.4242, 0.793, 0.0578], ["S", 0.0912, 0.4593, 0.9961], ["S", 0.091, 0.4609, 0.1189], ["Mo", 0.4244, 0.2932, 0.0579], ["S", 0.0916, 0.9605, 0.9962], ["S", 0.0913, 0.9596, 0.119], ["Mo", 0.5909, 0.6266, 0.058], ["S", 0.2582, 0.2935, 0.9966], ["S", 0.2579, 0.2935, 0.1192], ["Mo", 0.7586, 0.9601, 0.058], ["S", 0.4244, 0.6263, 0.9967], ["S", 0.424, 0.6267, 0.1194], ["Mo", 0.5912, 0.1276, 0.0584], ["S", 0.2579, 0.7936, 0.9961], ["S", 0.2561, 0.7916, 0.1175], ["Mo", 0.7572, 0.4599, 0.0576], ["S", 0.4251, 0.1271, 0.9966], ["S", 0.4237, 0.1263, 0.1195], ["Mo", 0.9246, 0.7937, 0.0574], ["S", 0.5904, 0.46, 0.9965], ["S", 0.591, 0.46, 0.1192], ["Mo", 0.9246, 0.294, 0.0576], ["S", 0.5924, 0.9619, 0.9978], ["S", 0.5912, 0.9597, 0.1194], ["O", 0.8283, 0.2344, 0.5706], ["O", 0.1467, 0.0166, 0.3799], ["O", 0.9542, 0.544, 0.3269], ["Ti", 0.3978, 0.966, 0.5146], ["O", 0.5226, 0.1494, 0.6454], ["Al", 0.8721, 0.3634, 0.3496], ["Ti", 0.3156, 0.0923, 0.3353], ["O", 0.3903, 0.0699, 0.7371], ["Ti", 0.3005, 0.7439, 0.4027], ["Ti", 0.2114, 0.5522, 0.6461], ["Al", 0.0269, 0.6269, 0.4662], ["O", 0.2811, 0.2131, 0.3001], ["O", 0.6187, 0.6048, 0.5391], ["O", 0.2498, 0.6174, 0.724], ["O", 0.5683, 0.381, 0.4704], ["O", 0.5094, 0.3359, 0.8026], ["O", 0.1389, 0.661, 0.6377], ["O", 0.7291, 0.6634, 0.7941], ["Al", 0.1093, 0.0351, 0.6193], ["Ti", 0.4207, 0.9212, 0.2906], ["O", 0.7303, 0.984, 0.4959], ["Ti", 0.6993, 0.8154, 0.5327], ["O", 0.422, 0.1462, 0.5402], ["O", 0.4155, 0.6547, 0.6481], ["Al", 0.7186, 0.3785, 0.4451], ["O", 0.5937, 0.9378, 0.2885], ["Ti", 0.11, 0.6114, 0.767], ["O", 0.3919, 0.3709, 0.5805], ["O", 0.8105, 0.0015, 0.2354], ["O", 0.9226, 0.8101, 0.4053], ["O", 0.9859, 0.3804, 0.4022], ["O", 0.4264, 0.1735, 0.3999], ["O", 0.1123, 0.8946, 0.5841], ["O", 0.2119, 0.7307, 0.82], ["O", 0.3267, 0.8092, 0.5597], ["O", 0.1137, 0.1617, 0.5723], ["O", 0.4927, 0.7278, 0.5541], ["O", 0.4937, 0.8234, 0.7805], ["O", 0.2635, 0.5641, 0.3828], ["O", 0.1656, 0.4031, 0.2919], ["O", 0.5143, 0.7672, 0.3831], ["Ti", 0.1498, 0.2536, 0.3249], ["Al", 0.4461, 0.2357, 0.6021], ["O", 0.0346, 0.6897, 0.7313], ["O", 0.9185, 0.1823, 0.7455], ["Ti", 0.9548, 0.9148, 0.3449], ["O", 0.8323, 0.2252, 0.3069], ["Ti", 0.5261, 0.5428, 0.4671], ["O", 0.5665, 0.027, 0.5643], ["O", 0.4423, 0.8117, 0.8947], ["O", 0.1901, 0.1801, 0.7364], ["O", 0.0363, 0.7836, 0.4886], ["Ti", 0.495, 0.86, 0.6055], ["O", 0.9759, 0.0899, 0.3213], ["O", 0.7047, 0.8591, 0.7176], ["Ti", 0.2111, 0.3196, 0.54], ["Al", 0.1117, 0.8904, 0.4308], ["O", 0.29, 0.1551, 0.6417], ["Ti", 0.7276, 0.513, 0.6498], ["Ti", 0.3928, 0.1996, 0.4696], ["O", 0.8992, 0.6657, 0.6297], ["O", 0.2468, 0.5116, 0.5747], ["O", 0.4455, 0.0394, 0.8377], ["O", 0.7627, 0.8559, 0.338], ["Ti", 0.5958, 0.8972, 0.4336], ["O", 0.2673, 0.7176, 0.311], ["O", 0.1019, 0.6966, 0.2279], ["Al", 0.9357, 0.3784, 0.5274], ["Al", 0.7013, 0.1238, 0.5138], ["O", 0.0659, 0.3406, 0.5026], ["O", 0.5565, 0.071, 0.465], ["Ti", 0.6701, 0.7943, 0.7853], ["Ti", 0.5894, 0.6669, 0.3462], ["O", 0.9744, 0.7815, 0.3098], ["O", 0.1137, 0.9281, 0.6798], ["Ti", 0.485, 0.5619, 0.5925], ["O", 0.6839, 0.8914, 0.6072], ["O", 0.5697, 0.6876, 0.8593], ["O", 0.386, 0.8954, 0.2211], ["O", 0.4678, 0.884, 0.6791], ["Ti", 0.7683, 0.0422, 0.3165], ["O", 0.461, 0.6074, 0.2969], ["Ti", 0.1445, 0.4166, 0.4308], ["Al", 0.559, 0.117, 0.3833], ["O", 0.6438, 0.3665, 0.6007], ["Al", 0.2552, 0.0807, 0.706], ["Al", 0.1078, 0.7293, 0.2947], ["O", 0.7051, 0.3002, 0.3835], ["O", 0.4126, 0.9256, 0.3802], ["O", 0.2379, 0.9238, 0.3004], ["O", 0.4965, 0.6015, 0.7475], ["O", 0.7096, 0.5838, 0.3404], ["O", 0.6891, 0.0465, 0.385], ["O", 0.7854, 0.2972, 0.486], ["O", 0.2756, 0.9857, 0.4696], ["Al", 0.4418, 0.7199, 0.7181], ["O", 0.9649, 0.0536, 0.6573], ["Al", 0.7775, 0.9764, 0.6655], ["O", 0.7206, 0.1071, 0.6728], ["Ti", 0.9693, 0.7474, 0.5565], ["O", 0.1266, 0.7442, 0.4034], ["O", 0.2695, 0.2508, 0.4832], ["Ti", 0.0623, 0.2065, 0.7044], ["Al", 0.0598, 0.7519, 0.667], ["Al", 0.5332, 0.0608, 0.7019], ["O", 0.412, 0.8082, 0.4692], ["O", 0.9643, 0.5505, 0.5322], ["O", 0.8645, 0.8321, 0.5492], ["O", 0.1809, 0.2978, 0.3934], ["Al", 0.2905, 0.5691, 0.3129], ["O", 0.7907, 0.9502, 0.8212], ["O", 0.645, 0.1831, 0.7564], ["Ti", 0.8737, 0.6354, 0.3648], ["O", 0.5063, 0.5301, 0.3989], ["O", 0.8611, 0.5462, 0.4323], ["O", 0.4942, 0.1116, 0.3142], ["O", 0.1775, 0.6054, 0.4698], ["O", 0.3537, 0.5178, 0.4867], ["Al", 0.4965, 0.1748, 0.7921], ["Ti", 0.7159, 0.2394, 0.6238], ["O", 0.9491, 0.4309, 0.7745], ["O", 0.11, 0.3683, 0.6691], ["O", 0.8301, 0.3778, 0.6692], ["Ti", 0.3958, 0.8593, 0.8318], ["Ti", 0.5855, 0.5047, 0.7677], ["O", 0.6383, 0.7483, 0.4625], ["Al", 0.3198, 0.6529, 0.5188], ["Ti", 0.8325, 0.2886, 0.7342], ["O", 0.6721, 0.4605, 0.7158], ["O", 0.6098, 0.5815, 0.6414], ["H", 0.0158, 0.6631, 0.209], ["H", 0.7186, 0.9598, 0.2191], ["H", 0.2857, 0.8392, 0.2126], ["H", 0.8747, 0.0768, 0.2126], ["H", 0.4957, 0.8858, 0.9199], ["H", 0.8444, 0.04, 0.8037], ["H", 0.5229, 0.7286, 0.8803], ["H", 0.6378, 0.6805, 0.881]]}, "definitions": "The barrier for holes is the channel's valence edge less the insulator's, and that for electrons is the insulator's conduction edge less the channel's. By our own rule, the glass's valence edge passes over one filled level for every 20 anions, which in oxides usually puts it 0.2 to 0.7 eV under the highest, and with nitrogen can put it further. Its conduction edge passes over up to as many empty levels that are spread over fewer than ten atoms.", "run_times": ["r²SCAN and HSE06 on the channel in our DFT code, 2 runs (3 to 12 atoms): 8 to 30 s each on 16 vCPUs (AMD EPYC, Intel Xeon).", "melt, quench and vibrations of the glass with PET-MAD, 6 runs (112 atoms): 2,667 to 2,996 s each on 4 vCPUs (AMD EPYC).", "r²SCAN relaxation of the glass in our DFT code, 6 runs (112 atoms): 187 to 575 s each on 16 vCPUs (AMD EPYC, Intel Xeon).", "levels of the glass in our DFT code, once with HSE06 and twice with dielectric-dependent PBE0, 6 runs (112 atoms): 313 to 1,207 s each on 16 vCPUs (AMD EPYC, Intel Xeon).", "melt and quench of the film with PET-MAD, 16 runs (138 atoms): 1,746 to 2,521 s each on 4 vCPUs (AMD EPYC).", "relaxation of the sheet on the film with PET-MAD and D3, 16 runs (174 atoms): 382 to 803 s each on 4 vCPUs (AMD EPYC).", "r²SCAN+rVV10 relaxation of the stack in our DFT code, 16 runs (174 atoms): 87 to 188 s each on 16 vCPUs (AMD EPYC, Intel Xeon)."]}